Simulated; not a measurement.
{"conductor": "Rh (fcc)", "space_group": "Fm-3m (225)", "shape": "a free-standing (111) film", "atoms_in_the_bare_cut's_repeat": "Rh14", "nominal_thickness_nm_at_r²SCAN's_lattice": 3.08, "series": ["The (111) films of Rh (fcc)", "Conductors' bare films of about 3 nm in thickness"], "about": "The ballistic conductance counts the channels that are open along the current, with the atoms at rest. It's the most that this perfect periodic structure could pass, with ideal contacts, and isn't a resistivity: a real line conducts far less once it's longer than a mean free path, and roughness can scatter its surface's states most.", "method": "Plane-wave PAW DFT in VASP, in r²SCAN, PBEsol, RPBE and PBEsol+SOC, at 450 eV, with the datasets Rh_pv, about 15 Å of vacuum and no dipole correction. The structure is r²SCAN's, and in PBEsol and RPBE it's scaled evenly to that method's own bulk volume, without being relaxed again. PBEsol+SOC adds spin–orbit coupling to PBEsol's converged potential, without further self-consistency. The self-consistent run, which gives the work function, has a Gaussian smearing of 0.06 eV, and k-points that span 60 Å or more. In its fixed potential we took the bands and their slopes at 114 k-points in r²SCAN. Our own script then continued each level linearly across its cell of that mesh, found the chemical potential at 300 K, and averaged the number of open channels over the electrons' energies. The bulk's values are calculated likewise, along the same direction. The nominal thickness is that of a layer that holds the conductor's atoms at the bulk's mean volume for an atom. The excess energy is at 0 K, over as much of the bulk crystal as its atoms make. 1 fΩ m² is 10⁻¹⁵ Ω m², and one quantum is 77.5 µS.", "structure_found_by": "It's a flat cut through the crystal. It keeps r²SCAN's bulk lattice along its plane, in the shortest repeat. PBEsol relaxed all its atoms, both as cut and from a shaken start with no symmetry. The shaken one ended no lower, to within 6 meV, so r²SCAN then relaxed the other. Longer repeats and other packings weren't searched, so it needn't be the lowest form, and a real film might reconstruct or break up. r²SCAN's relaxation has 0.1 eV of smearing, and k-points that span 40 Å or more. With those it also tried a start with parallel moments and one with mixed signs. The cell is 0.011 eV lower with moments, so it was relaxed again with them, and the other methods start from those. Each method's final run also started from larger moments, whose state is taken, with no further relaxation, if it's over 3 meV lower. Another magnetic order may be lower still.", "tests": "Our sums gave free electrons' exact conductance within 1% in one, two and three dimensions, but they can miscount at a node or a small gap, usually upwards, unless the mesh there is very fine. Several metals' bulk conductances are within about 1% of those that a second code, our DFT code, gave by another method, and CoSi's and CuAl2's within 3%. A finer mesh moved most tested bulks' by at most about 1%. In seven films, of Cu, Ru, Mo, NiAl, MoP, CoSi and NbAs, a cutoff of 600 eV, 5 Å more vacuum, denser k-points or a finer mesh for the bands moved r²SCAN's conductance by at most 1.1%, its excess energy by 0.4% and its work function by 0.03 eV (0.7%). ", "lab_check": "The conductance hasn't been checked against measurements. The work functions missed our check, on 24 clean faces of ten elements, in films of 1.5 nm or more, against Derry, Kern and Worth's recommended values (as arXiv:1902.07811 quotes them). On average r²SCAN's were 0.28 eV (5.9%) off, PBEsol's 0.20 eV (4.2%) and RPBE's 0.41 eV (8.7%), mostly too low, where our mark was 5%. Their changes between faces were 38 to 43% off, against a mark of 35%, though about 89% had the right sign.", "doubts": ["Some of these results are doubtful; see the notes after them."], "results": {"r²SCAN": {"ballistic_conductance_along": {"[10-1]": {"in_quanta_of_2e2_over_h_per_nm_of_width": 72.6, "per_area_of_the_cross_section_per_fOhm_m2": 1.83, "the_bulk's_per_fOhm_m2": 2.31, "over_the_bulk's": 0.791, "quanta_with_the_chemical_potential_shifted_by_eV": {"-0.2": 75.9, "-0.1": 74.1, "+0.1": 73.4, "+0.2": 73.2}, "percent_in_the_up_spin": 49, "conductivity_over_the_bulk's_if_all_states_had_one_lifetime": 0.652}, "[1-21]": {"in_quanta_of_2e2_over_h_per_nm_of_width": 71.2, "per_area_of_the_cross_section_per_fOhm_m2": 1.79, "the_bulk's_per_fOhm_m2": 2.31, "over_the_bulk's": 0.777, "quanta_with_the_chemical_potential_shifted_by_eV": {"-0.2": 74.2, "-0.1": 72.3, "+0.1": 71.8, "+0.2": 71.5}, "percent_in_the_up_spin": 49, "conductivity_over_the_bulk's_if_all_states_had_one_lifetime": 0.652}}, "density_of_states_at_the_chemical_potential_per_eV_and_atom_of_the_conductor": 1.3, "the_bulk's_density_of_states": 1.23, "work_function_eV": 5.14, "excess_energy_eV_per_atom": 0.124, "excess_energy_per_nominal_surface_J_m2": 2.22, "moments_in_the_atoms'_spheres_muB": {"least": -0.07, "most": 0.28, "sum": 0.64}}, "PBEsol": {"lengths_scaled_by": 0.9935, "ballistic_conductance_along": {"[10-1]": {"in_quanta_of_2e2_over_h_per_nm_of_width": 73.5, "per_area_of_the_cross_section_per_fOhm_m2": 1.86, "the_bulk's_per_fOhm_m2": 2.33, "over_the_bulk's": 0.801, "quanta_with_the_chemical_potential_shifted_by_eV": {"-0.2": 76.8, "-0.1": 74.6, "+0.1": 74.0, "+0.2": 74.7}, "conductivity_over_the_bulk's_if_all_states_had_one_lifetime": 0.66}, "[1-21]": {"in_quanta_of_2e2_over_h_per_nm_of_width": 71.7, "per_area_of_the_cross_section_per_fOhm_m2": 1.82, "the_bulk's_per_fOhm_m2": 2.32, "over_the_bulk's": 0.783, "quanta_with_the_chemical_potential_shifted_by_eV": {"-0.2": 74.9, "-0.1": 72.6, "+0.1": 72.4, "+0.2": 73.4}, "conductivity_over_the_bulk's_if_all_states_had_one_lifetime": 0.66}}, "density_of_states_at_the_chemical_potential_per_eV_and_atom_of_the_conductor": 1.36, "the_bulk's_density_of_states": 1.24, "work_function_eV": 5.29, "excess_energy_eV_per_atom": 0.133, "excess_energy_per_nominal_surface_J_m2": 2.41, "moments_in_the_atoms'_spheres_muB": "none"}, "RPBE": {"lengths_scaled_by": 1.0128, "ballistic_conductance_along": {"[10-1]": {"in_quanta_of_2e2_over_h_per_nm_of_width": 71.8, "per_area_of_the_cross_section_per_fOhm_m2": 1.78, "the_bulk's_per_fOhm_m2": 2.26, "over_the_bulk's": 0.79, "quanta_with_the_chemical_potential_shifted_by_eV": {"-0.2": 75.9, "-0.1": 73.6, "+0.1": 72.2, "+0.2": 72.6}, "conductivity_over_the_bulk's_if_all_states_had_one_lifetime": 0.65}, "[1-21]": {"in_quanta_of_2e2_over_h_per_nm_of_width": 70.2, "per_area_of_the_cross_section_per_fOhm_m2": 1.75, "the_bulk's_per_fOhm_m2": 2.26, "over_the_bulk's": 0.775, "quanta_with_the_chemical_potential_shifted_by_eV": {"-0.2": 74.2, "-0.1": 71.9, "+0.1": 70.7, "+0.2": 71.2}, "conductivity_over_the_bulk's_if_all_states_had_one_lifetime": 0.65}}, "density_of_states_at_the_chemical_potential_per_eV_and_atom_of_the_conductor": 1.49, "the_bulk's_density_of_states": 1.38, "work_function_eV": 4.96, "excess_energy_eV_per_atom": 0.102, "excess_energy_per_nominal_surface_J_m2": 1.78, "moments_in_the_atoms'_spheres_muB": "none"}, "PBEsol+SOC": {"lengths_scaled_by": 0.9935, "ballistic_conductance_along": {"[10-1]": {"in_quanta_of_2e2_over_h_per_nm_of_width": 72.6, "per_area_of_the_cross_section_per_fOhm_m2": 1.84, "the_bulk's_per_fOhm_m2": 2.28, "over_the_bulk's": 0.806, "quanta_with_the_chemical_potential_shifted_by_eV": {"-0.2": 75.8, "-0.1": 73.7, "+0.1": 73.0, "+0.2": 72.9}, "conductivity_over_the_bulk's_if_all_states_had_one_lifetime": 0.659}, "[1-21]": {"in_quanta_of_2e2_over_h_per_nm_of_width": 70.7, "per_area_of_the_cross_section_per_fOhm_m2": 1.79, "the_bulk's_per_fOhm_m2": 2.28, "over_the_bulk's": 0.788, "quanta_with_the_chemical_potential_shifted_by_eV": {"-0.2": 73.8, "-0.1": 71.6, "+0.1": 71.3, "+0.2": 71.6}, "conductivity_over_the_bulk's_if_all_states_had_one_lifetime": 0.659}}, "density_of_states_at_the_chemical_potential_per_eV_and_atom_of_the_conductor": 1.35, "the_bulk's_density_of_states": 1.24}}, "agreement_on_the_conductance_per_area": {"[10-1]": {"range_across_methods_as_percent_of_their_mean": 4, "it_is": "below the bulk's in every method"}, "[1-21]": {"range_across_methods_as_percent_of_their_mean": 4, "it_is": "below the bulk's in every method"}}, "inside_the_film": {"about": "In r²SCAN. The shares of the conductance along [10-1] weigh each state by its projections on the atoms' spheres, which favour d orbitals.", "layers": 14, "spacings_of_the_top_layers_in_the_bulk_and_here_A": [[2.197, 2.156], [2.197, 2.18], [2.197, 2.205]], "percent_of_the_conductance_by_layer_from_the_top": [["Rh", 7.9], ["Rh", 7.6], ["Rh", 6.5], ["Rh", 6.8], ["Rh", 7.1], ["Rh", 7.1], ["Rh", 7.0], ["Rh", 7.0], ["Rh", 7.1], ["Rh", 7.1], ["Rh", 6.8], ["Rh", 6.5], ["Rh", 7.6], ["Rh", 7.9]], "surface_states": {"about": "States with over three quarters of their weight within 5 Å of the outermost atoms. We haven't tested which of them are topological.", "percent_of_the_conductance": 4, "percent_of_the_atoms_that_lie_there": 43}}, "structure_in_r²SCAN": {"repeat_A": [[2.6902, 0.0, 0.0], [1.3451, 2.3298, 0.0]], "currents'_directions": {"[10-1]": [1.0, 0.0, 0.0], "[1-21]": [0.0, -1.0, 0.0]}, "atoms_A": [["Rh", 1.345, 0.777, 7.571], ["Rh", 0.0, 0.0, 9.727], ["Rh", 2.69, 1.553, 11.907], ["Rh", 1.345, 0.777, 14.112], ["Rh", 0.0, 0.0, 16.309], ["Rh", 2.69, 1.553, 18.505], ["Rh", 1.345, 0.777, 20.701], ["Rh", 0.0, 0.0, 22.899], ["Rh", 2.69, 1.553, 25.095], ["Rh", 1.345, 0.777, 27.291], ["Rh", 0.0, 0.0, 29.488], ["Rh", 2.69, 1.553, 31.693], ["Rh", 1.345, 0.777, 33.873], ["Rh", 0.0, 0.0, 36.029]], "their_moments_muB": [0.43, 0.23, -0.05, -0.05, 0.0, 0.02, -0.01, -0.01, 0.02, 0.0, -0.05, -0.05, 0.23, 0.43]}, "notes_on_the_results": {"doubts": ["It has moments in r²SCAN, unlike the bulk in these runs. r²SCAN tends to overestimate a metal's moments, so they may be too large or spurious.", "The methods differ by over half on the largest moment, which is part of their spread."]}, "run_times": ["r²SCAN relaxation of a bulk crystal, in VASP, 2 runs (1 atoms): 15 to 30 s each on 16 vCPUs (AMD EPYC).", "r²SCAN bands of a bulk crystal, in VASP (1 atoms): 231 s on 16 vCPUs (Intel Xeon).", "PBEsol relaxation of a bulk crystal, in VASP, 2 runs (1 atoms): 5 to 12 s each on 16 vCPUs (AMD EPYC).", "PBEsol bands of a bulk crystal, in VASP (1 atoms): 99 s on 16 vCPUs (AMD EPYC).", "RPBE relaxation of a bulk crystal, in VASP, 2 runs (1 atoms): 14 to 16 s each on 16 vCPUs (AMD EPYC).", "RPBE bands of a bulk crystal, in VASP (1 atoms): 103 s on 16 vCPUs (AMD EPYC).", "PBEsol bands with spin–orbit coupling of a bulk crystal, in VASP (1 atoms): 323 s on 16 vCPUs (AMD EPYC).", "PBEsol relaxation of a film, in VASP, 2 runs (14 atoms): 430 to 1,742 s each on 16 vCPUs (AMD EPYC).", "r²SCAN relaxation of a film, in VASP, 2 runs (14 atoms): 1,617 to 3,522 s each on 16 vCPUs (AMD EPYC, Intel Xeon).", "r²SCAN single point of a film, in VASP, 3 runs (14 atoms): 2,394 to 6,012 s each on 16 vCPUs (AMD EPYC, Intel Xeon).", "r²SCAN bands of a film, in VASP (14 atoms): 7,528 s on 16 vCPUs (Intel Xeon).", "r²SCAN single point of a bulk crystal, in VASP (1 atoms): 71 s on 16 vCPUs (Intel Xeon).", "PBEsol bands of a film, in VASP (14 atoms): 1,290 s on 16 vCPUs (Intel Xeon).", "PBEsol single point of a film, in VASP (14 atoms): 817 s on 16 vCPUs (AMD EPYC).", "PBEsol single point of a bulk crystal, in VASP (1 atoms): 22 s on 16 vCPUs (AMD EPYC).", "RPBE bands of a film, in VASP (14 atoms): 1,918 s on 16 vCPUs (AMD EPYC).", "RPBE single point of a film, in VASP (14 atoms): 789 s on 16 vCPUs (Intel Xeon).", "RPBE single point of a bulk crystal, in VASP (1 atoms): 17 s on 16 vCPUs (AMD EPYC).", "PBEsol bands with spin–orbit coupling of a film, in VASP (14 atoms): 2,037 s on 16 vCPUs (Intel Xeon)."]}